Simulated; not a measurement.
{"formula": "Pr3Si2O8Cl", "space_group": "C2/c", "property": "dielectric response", "method": {"name": "r²SCAN perturbation theory, at 0 K", "program": "our DFT code", "known_error": "In our tests against measurements, in r²SCAN, electronic permittivities of main-group and closed-shell compounds were typically 4% too high (65 crystals), and static ones under 20 were 4% off (85, mostly measured at room temperature); in oxides with 4f in the core, three electronic ones were within 7% and four static ones under 30 were 1 to 22% off."}, "notes": ["The indices and the reflectance, at normal incidence, hold well below the gap and above the vibrations, and the polarisability is by Clausius and Mossotti's relation. A single permittivity is a mean over directions, and the single index and the reflectance follow from the mean electronic permittivity. The principal indices are listed lowest first, and the birefringence is their spread.", "Tensors have x along a and y in the plane of a and b, and a Born tensor is that of the atom at its site's listed position, with a row for each direction of the field. An element's sites are numbered in the structure's order.", "The listed frequencies are harmonic, at Γ and transverse, with each degenerate set given once. Stability away from Γ wasn't calculated.", "The remaining notes are on the crystal's structure and ground state.", "Pr is calculated as trivalent, with its 4f electrons held in the core, so their moment and levels are left out. Its PAW file is pslibrary's, regenerated with an added f projector that was set by agreement with VASP.", "Pr's filled 4f level can really lie above the anions' bands, and narrow the gap greatly.", "The gap in r²SCAN is usually too narrow, unless a real 4f level lies inside it."], "values": {"static_permittivity": 12.1, "electronic_permittivity": 3.52, "ionic_permittivity": 8.55, "refractive_index": 1.88, "principal_refractive_indices": [1.858, 1.876, 1.895], "birefringence": 0.038, "reflectance_below_the_gap": 0.093, "electronic_polarisability_Å3_per_formula_unit": 22.0, "static_permittivity_tensor": [[13.3, 0, 0.5], [0, 11.3, 0], [0.5, 0, 11.6]], "electronic_permittivity_tensor": [[3.55, 0, -0.07], [0, 3.52, 0], [-0.07, 0, 3.5]], "born_charges_e": [{"site": "Pr1", "mean": 4.0, "tensor": [[4.49, 0, -0.04], [0, 3.49, 0], [-0.02, 0, 4.03]]}, {"site": "Pr2", "mean": 4.01, "tensor": [[3.73, 0.25, -0.15], [0.18, 4.4, 0.12], [-0.15, 0.12, 3.89]]}, {"site": "Si", "mean": 2.92, "tensor": [[2.73, 0.06, -0.06], [-0.03, 2.73, 0.13], [-0.11, 0.05, 3.31]]}, {"site": "O1", "mean": -2.06, "tensor": [[-2.02, 0.02, -0.1], [0.01, -1.98, -0.16], [-0.13, -0.22, -2.18]]}, {"site": "O2", "mean": -2.05, "tensor": [[-1.93, -0.12, 0.14], [-0.11, -2.5, -0.41], [0.18, -0.41, -1.72]]}, {"site": "O3", "mean": -2.09, "tensor": [[-1.97, -0.24, 0.05], [-0.21, -1.79, 0.37], [0.06, 0.4, -2.52]]}, {"site": "O4", "mean": -2.1, "tensor": [[-1.95, -0.17, 0.02], [-0.17, -1.89, 0.16], [0.05, 0.12, -2.46]]}, {"site": "Cl", "mean": -1.26, "tensor": [[-1.69, 0, 0.25], [0, -1.44, 0], [0.22, 0, -0.65]]}], "infrared_active_frequencies_cm-1": [55, 100, 104, 115, 135, 143, 152, 170, 172, 198, 199, 211, 217, 221, 235, 241, 246, 257, 292, 319, 321, 379, 415, 431, 461, 477, 492, 497, 502, 540, 571, 837, 840, 869, 880, 910, 913, 972, 1026], "permittivity_that_each_adds": [0.4, 0.0, 0.45, 0.25, 0.31, 0.0, 0.52, 0.96, 0.6, 0.36, 0.75, 0.67, 0.52, 0.22, 0.24, 0.37, 0.51, 0.23, 0.01, 0.13, 0.0, 0.01, 0.02, 0.02, 0.14, 0.11, 0.02, 0.08, 0.0, 0.2, 0.0, 0.0, 0.01, 0.0, 0.11, 0.05, 0.14, 0.12, 0.01], "other_optical_frequencies_cm-1": [57, 82, 85, 99, 110, 120, 128, 138, 138, 162, 185, 189, 198, 213, 223, 231, 236, 241, 254, 270, 275, 289, 311, 321, 376, 397, 427, 430, 516, 525, 526, 542, 556, 583, 835, 837, 887, 889, 910, 930, 965, 981], "highest_polar_longitudinal_frequency_cm-1": 1036}, "structure": {"cell": {"a": 14.268, "b": 6.477, "c": 8.834, "beta": 98.27}, "sites": [["Pr", "4e", 0, 0.071, 0.25], ["Pr", "8f", 0.1862, 0.3943, 0.672], ["Si", "8f", 0.1584, 0.0538, 0.0264], ["O", "8f", 0.0778, 0.1242, 0.5342], ["O", "8f", 0.1459, 0.2358, 0.1469], ["O", "8f", 0.1541, 0.1136, 0.8476], ["O", "8f", 0.239, 0.4416, 0.4192], ["Cl", "4e", 0, 0.5228, 0.25]], "relaxed_in": "r²SCAN", "starting_structure": "a calculated one from the Materials Project"}, "ground_state": {"method": "r²SCAN", "program": "our DFT code", "energy_above_hull_meV_per_atom": 0, "magnetic_order_without_4f_moments": "none"}, "notes_on_the_results": {"notes": ["Of the 8.55 that the ions add to the mean permittivity, 0.96 comes from the vibration at 170 cm⁻¹ (kinetic energy 48% O and 44% Pr) and 0.75 from that at 199 cm⁻¹ (73% O and 18% Pr). The lowest vibration that adds 0.1 or more is at 55 cm⁻¹ (91% Cl), and adds 0.40. The polar vibrations' mean frequency, weighted by what each adds and taken over inverse squares, is 151 cm⁻¹.", "The lowest optical vibration's kinetic energy is 91% Cl, and the highest one's 53% O and 47% Si.", "The structure's symmetry forbids piezoelectricity."]}, "run_times": {"this_property": ["Our DFT code, r²SCAN DFPT Γ-point phonons, permittivity and Born charges with their ground state (28 atoms, 30 k-points): 12 min on 16 vCPUs (Intel Xeon)."]}}